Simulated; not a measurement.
{"fragment": "CoF2", "formula": "CoF2", "face": "Co(0001)", "about": "Part of a network of reactions for the thermal atomic layer deposition of Co on itself. The slab was cut from the crystal at rev-vdW-DF2's lattice (a = 2.478, c = 4.003 Å), and is 6.0 Å thick, with its lowest 50% of atoms held. It's a magnet in rev-vdW-DF2, with up to 1.7 μB on an atom, and the learned potentials that proposed its structures take no spin. In rev-vdW-DF2's tests of this slab with Cl, CO and an adatom, a finer k-mesh than the energies' moved an energy of adsorption by up to 0.02 eV (1.2%), a wider cell (where the site was the same) by 0.01 eV (0.7%), and more held layers by 0.02 eV (0.9%), where the percentages are of those energies' mean size. r²SCAN+rVV10 makes the clean slab a stronger magnet than rev-vdW-DF2 does (1.80 μB an atom against 1.67), and can stand apart on it: counted from CH₄ and H₂, it puts a C atom 0.67 eV higher, against at most 0.13 on the pure metals without spin.", "method": "Plane-wave PAW DFT. rev-vdW-DF2 made the structures and vibrations, from starts that learned potentials proposed, and r²SCAN+rVV10, optB88-vdW and RPBE are single points on those structures. optB88-vdW is close kin to rev-vdW-DF2, so their agreement shows little, and RPBE has no dispersion, so it binds large fragments too weakly. A star marks what is adsorbed. Each fragment is alone in its cell on a clean face, where a film that grows is crowded and rough. Energies are electronic, with no zero-point energy unless they say so. The slab is Co64, with its lowest 32 atoms held, in a cell of 0.85 nm² by 22.5 Å, with a dipole correction. Its k-mesh is 2×2 shifted for structures and 3×3 shifted for energies, which are extrapolated from a Gaussian smearing of 0.2 eV. Each energy had a search for lower electronic states. rev-vdW-DF2's also tested for a magnet, and the other methods have spin only where it found one. Free molecules and solids were relaxed in rev-vdW-DF2 too, in cells and meshes of their own, and each method has one cutoff for them and the slab. Atoms count as bonded within 1.22 times the sum of their covalent radii plus 0.1 Å, and hollows of different stacking aren't told apart. Wavenumbers are with the slab held still, so by the reduced mass the stretch of a bond to one of its atoms is too low, by up to about half where that atom is much the lighter.", "search": "The learned potential PET-MAD relaxed 112 starts, which were made by docking it at random sites. It then tried 64 changes to the lowest. Another learned potential relaxed 144 more starts. DFT relaxed 4 of the proposed structures.", "known_errors": ["Against 9 binding energies of H, O and small molecules on Ru, Rh and Ir, derived from measurements, the mean absolute error was 0.33 eV (29% of the mean size) in rev-vdW-DF2, 0.49 (43%) in r²SCAN+rVV10, 0.33 (29%) in optB88-vdW and 0.29 (25%) in RPBE. In rev-vdW-DF2, all of them were too strong. RPBE's error is mostly that of NH₃ and two alkanes, which it binds too weakly or not at all. In rev-vdW-DF2, 7 differences between them of over 0.2 eV (0.61 on average) were 25% off, and 100% had the right sign. So rev-vdW-DF2 missed our pass mark (0.2 eV and 25%, with differences under 50% off and 85% right in sign). Trends between faces are barely tested. No measured case had a halogen, a precursor or a large ligand, or was on Mo or a compound.", "In all 26 whole reactions that were checked against tabulated enthalpies (of metal halides, carbonyls and RuO₄), all four methods put the way from the gaseous precursor to the film too far uphill, by a mean 1.6 to 1.9 eV a molecule (47% to 57% of the mean size). Their spread doesn't show this error, and how it's shared among the steps is unknown.", "A random 75 early fragments were searched again, about three times as hard and from another seed. In rev-vdW-DF2 that found a state over 0.1 eV lower (3% of a mean formation energy) in 6 of them, by at most 0.8 eV. The larger ones among them had had about 50 to 65 starts on PET-MAD, where later ones have 112."], "first_starts_that_became_something_else_on_PET-MAD": {"CoF* + F*": 17}, "adsorption_energy_eV": {"reaction": "CoF2(g) → CoF2*", "unpaired_electrons_in_the_gas": 3, "rev-vdW-DF2": -2.77, "r²SCAN+rVV10": -2.68, "optB88-vdW": -2.76, "RPBE": -1.71, "range": "1.06 eV, 43% of their mean size (0.09 eV without RPBE)", "signs": "agree"}, "formation_energy_eV": {"reaction": "Co(solid) + 2 HF(g) → CoF2* + H2(g)", "rev-vdW-DF2": -0.3, "r²SCAN+rVV10": -0.75, "optB88-vdW": -0.52, "RPBE": 0.18, "range": "0.93 eV, 213% of their mean size (0.45 eV without RPBE)", "signs": "differ, but only by RPBE's"}, "desorption": {"about": "Whole, by detailed balance with an ideal gas, assuming that every collision sticks with no barrier, on 15 sites a nm². It may react sooner. The adsorbate's atoms vibrate harmonically on a rigid slab, with imaginary modes and those under 50 cm⁻¹ raised to that, which understates the entropy of what is loosely bound.", "°C": [200, 300, 400], "rev-vdW-DF2_zero_point_change_on_adsorbing_eV": 0.02, "free_energy_of_adsorption_at_10_Pa_eV": {"rev-vdW-DF2": [-1.49, -1.24, -0.98], "r²SCAN+rVV10": [-1.4, -1.14, -0.89], "optB88-vdW": [-1.48, -1.22, -0.97], "RPBE": [-0.43, -0.17, 0.09]}, "log10_rate_constant_per_s": {"rev-vdW-DF2": [-12.0, -7.0, -3.5], "r²SCAN+rVV10": [-11.0, -6.2, -2.8], "optB88-vdW": [-11.9, -6.9, -3.4], "RPBE": [-0.6, 2.4, 4.5], "range": [11.4, 9.4, 8.0], "range_without_RPBE": [1.0, 0.8, 0.7]}}, "in_rev-vdW-DF2": {"bonded": "Co to 4 Co; F to 1 Co (×2)", "bonds_to_the_slab_Å": {"Co1–Co(s)": [2.27, 2.27, 2.72, 2.74], "F2–Co(s)": [2.06], "F3–Co(s)": [2.07]}, "own_bonds_Å": {"Co1–F2": 1.84, "Co1–F3": 1.84}, "bader_charge_e": -0.63, "bader_charges_e": {"Co1": 0.71, "F2": -0.67, "F3": -0.67}, "work_function_eV": {"clean": 5.21, "with_it": 5.37}, "d_band_centre_of_the_bonded_atoms_when_clean_eV": -1.39, "moment_of_the_cell_μB": {"clean": 106.89, "with_it": 108.99}, "largest_move_of_a_slab_atom_Å": 0.14, "wavenumbers_cm-1": "76 91 94 172 200 219 249 422 540", "structure_Å": "Co1 0.00 0.00 1.82; F2 1.56 -0.90 2.17; F3 -1.56 0.90 2.18; Co(s) -0.68 -1.14 -0.02; Co(s) -1.87 1.08 0.14; Co(s) 1.85 -1.07 0.14; Co(s) 0.65 1.16 -0.02"}, "run_times": ["a search for a fragment's poses with the learned potential PET-MAD (67 atoms): 335 s on 16 vCPUs (Intel Xeon).", "relaxations with a learned potential, and not DFT (67 atoms): 16 s on one shared H100.", "rev-vdW-DF2 relaxation of a slab, 5 runs (64 to 67 atoms): 82 to 533 s each on 16 vCPUs (AMD EPYC, Intel Xeon).", "rev-vdW-DF2 single point on a slab, with a search for lower electronic states, 3 runs (64 to 67 atoms): 138 to 294 s each on 16 vCPUs (Intel Xeon).", "r²SCAN+rVV10 single point on a slab, with a search for lower electronic states, 2 runs (64 to 67 atoms): 241 to 596 s each on 16 vCPUs (AMD EPYC).", "optB88-vdW single point on a slab, with a search for lower electronic states, 2 runs (64 to 67 atoms): 264 to 277 s each on 16 vCPUs (AMD EPYC, Intel Xeon).", "RPBE single point on a slab, with a search for lower electronic states, 2 runs (64 to 67 atoms): 124 to 159 s each on 16 vCPUs (AMD EPYC, Intel Xeon).", "rev-vdW-DF2 force constants of an adsorbate by finite differences in the DFT code (67 atoms): 1,191 s on 16 vCPUs (AMD EPYC)."]}